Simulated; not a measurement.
{"property": "capture of carriers at a defect's level", "host": "wurtzite ZnO", "formula": "ZnO", "space_group": "P6_3mc", "defect": "Cu on a site of Zn next to a vacancy of O", "symbol": "Cu_Zn–v_O", "level": "(+2/+1)", "series": ["Capture at the levels of Cu_Zn–v_O in wurtzite ZnO", "Capture at the (+2/+1) level of Cu_Zn in wurtzite ZnO, alone and with a neighbouring defect", "Capture at the (+2/+1) level of v_O in wurtzite ZnO, alone and with a neighbouring defect"], "method": "Every value is calculated by DFT, and not measured, in our plane-wave PAW DFT code. Each is under its method's name: the screened hybrid HSE06; DD-r²SCAN, which is r²SCAN with a share of 1/ε∞ = 0.229 of unscreened exact exchange; the middle-range hybrid HISS; or plain r²SCAN, whose gap is too narrow. The cell has 140 sites, on r²SCAN's lattice, with one mean-value k-point and smooth cutoffs centred on 510 eV (HSE06 and HISS) and 540 eV (DD-r²SCAN and r²SCAN). Each charge's start came from a search of many sites, shapes and spins in r²SCAN and HSE06, on an earlier build. HSE06 relaxed those starts. To find two states that a downhill path joins, one charge's structure is then given the other charge and relaxed. Each method relaxed both states at those spins, and followed each along the line through the minima, with closed shells kept unpolarised. Lower electronic states were searched for at both minima's structures, and not at the other points. The points take a looser SCF tolerance than the default, which moved a test's energy by under 0.2 meV. Where the carrier leaves its orbital on the defect, the difference of the two curves is extended as a straight line. Levels have Kumagai and Oba's correction (Phys. Rev. B 89, 195205), and count from that method's own band edges. The ions beyond the cell are added, as a second vibration that a point charge displaces, to the relaxation energies, Huang–Rhys factors, light, barriers and cross-sections. Cross-sections follow Alkauskas, Yan and Van de Walle (Phys. Rev. B 90, 075202), on each method's anharmonic curves. All take HSE06's electron–phonon coupling with the bands within 26 meV of the edge, uncorrected for the cell's charge, and a point charge's Sommerfeld factor at HSE06's harmonic mean mass. That analysis is by our own code. There is no spin–orbit coupling, dispersion term, vibrational entropy or narrowing of the gap by vibrations.", "lab_check": {"result": "This kind missed most of the marks that were set before it was compared with measurements. Only its levels passed. The figures are HSE06's, mostly for Si, Ge and GaN, and no gate oxide or silicon nitride was checked.", "levels": "Passed in HSE06 and DD-r²SCAN, and missed in the other two. 55 of 57 were found, and missed by 0.13 eV on average (10% of the gap), and by up to 0.67. DD-r²SCAN's missed by 0.13, HISS's by 0.18 and r²SCAN's by 0.28. Differences within a host missed by 0.14 eV, which is 90% of their mean size, though those over 0.2 eV had the right sign in 93% of pairs. The only three in oxides (Ga₂O₃ and ZnO) were all about 0.4 eV too shallow (34 to 71% of their depth). HSE06's gaps of GaN and AlN are 8% too narrow, and the other hybrids' 5 to 16% too wide. Oxides' gaps may be further off.", "relaxation_energies": "Missed. 20 were too large by 0.17 eV on average (53% of the measured mean), as an offset and not a factor, and the other hybrids' were larger still. In GaN about 0.07 eV of that comes from how the measured ones are defined. Changes within a host were good to 28%, and those over 0.1 eV had the right sign in 96% of pairs. Ten phonon energies were 37% too low, largely as they leave out the ions beyond the cell.", "light": "Missed. All 16 energies were too low, by 0.45 eV on average (17%; DD-r²SCAN's missed by 12% and HISS's by 11%) and by up to 1.3 in ZnO, though changes over 0.2 eV within a host all had the right sign. Ten widths in GaN were within 11% on average, but their order was unreliable.", "cross_sections": "Missed badly. 30 of 44 got a value. The 16 that release under three times their relaxation energy were off by a median factor of 10, and by up to 10⁵. The other 14 were off by a median factor of about 6,000, and by up to 10¹⁰ or more, nearly all too low, as were all 7 at attractive centres.", "barriers": "Missed. The cross-sections' own had a value for only 11, which missed by 0.02 eV on average, or as much as their size. Of the 16 classical barriers on the curves, 8 were under 0.1 eV, and the rest were 0.12 to 2.3 eV. So a high barrier or a small cross-section here doesn't show that the real capture is slow."}, "known_error": "A random sample, of 69 levels of 25 defects, was repeated in HSE06 in a cell about twice as large, at one k-point. In gaps over 2 eV the levels moved by 0.3% of the gap on average, the relaxation energies by 1.5% of their mean and the barriers by 5% of theirs. In narrower gaps those were 1.3%, 7% and 27%, the last mostly in a few cases. Cross-sections typically moved under twofold, but at worst by over 10⁵ (in Ge). By the later, fuller set of those repeats, about one in nine distances between the minima, and one in seven Huang–Rhys factors, moved by 10% or more. Searching 26 crossings in all coordinates changed their barriers by about 20% of their mean, and lowered 5 by over 0.1 eV. In a small cell, VASP's HSE06 repeated 172 sums of the two relaxation energies to 0.3% of their mean in the wider gaps, and to 0.5% in the narrower. In one more it ended in another electronic state, and was 55% higher. A barrier that rests on an extended curve is rough. Searching 61 defects again, with three times the random moves, found a lower state at 7 of their 183 stable charges (4%).", "definitions": "Q is the mass-weighted distance along the straight line from the higher charge's minimum (x = 0) to the lower's (x = 1). A charge's relaxation energy is its energy at the other's structure above its own minimum. Its phonon energy is from the cell's curvature along Q about that minimum, and its Huang–Rhys factor counts the phonons in its relaxation. A barrier on the curves is the least classical energy at which the two states meet, with the carrier at its band's edge. Tunnelling or a crossing off the line can make a real activation energy far lower, and a repulsive centre's field adds to it. Marcus's is (released − λ)²/4λ, for the mean relaxation energy λ, where the two are within twofold. A capture is inverted if it releases more than the final charge's relaxation energy. Light's energies are vertical ones, between the level and that band's edge. They're given where they lie in the gap and both charges keep the carrier on the defect, and don't show that it glows. A width is at half height, for a Gaussian. It takes one vibration along the line for all those in the cell, and so is narrower than they would give wherever soft and stiff ones both take part. A cross-section is for direct capture by many phonons alone, into one final structure, and is the coefficient over √(3kT/m), with the density-of-states mass. It leaves out capture through excited or hydrogen-like states, other vibrations, Auger capture and light, so a real one can be far larger. The carrier is taken to be in its band, though many oxides trap holes by themselves. A host's atom between the sites, with an empty site beside it, has sometimes just swung aside by about 1 Å, with its bonds whole. A small v is a vacancy.", "notes_with_values_in_HSE06_unless_they_name_another_method": ["Some of these results are doubtful; see the notes after them."], "band_gap_eV": {"HSE06": 2.54, "DD-r²SCAN": 3.35, "HISS": 3.46, "r²SCAN": 1.26}, "level_above_valence_band_eV": {"HSE06": 1.63, "DD-r²SCAN": 2.21, "HISS": 2.07, "r²SCAN": 0.65}, "distance_between_the_minima_u½Å": {"HSE06": 2.62, "DD-r²SCAN": 2.45, "HISS": 2.38, "r²SCAN": 2.45}, "longest_move_of_an_atom_Å": {"HSE06": 0.22, "DD-r²SCAN": 0.22, "HISS": 0.22, "r²SCAN": 0.22}, "part_of_each_relaxation_energy_from_ions_beyond_the_cell_eV": 0.21, "states": [{"charge": 2, "net_spin_μB": 1, "structure_in_HSE06": "One Cu lies 0.49 Å from a 4-fold site of Zn, with 3 O at 1.85 to 1.89 Å. A 4-fold site of O is empty, 2.45 Å from the Cu.", "relaxation_energy_eV": {"HSE06": 0.88, "DD-r²SCAN": 0.91, "HISS": 0.98, "r²SCAN": 0.7}, "phonon_energy_meV": {"HSE06": 29, "DD-r²SCAN": 32, "HISS": 35, "r²SCAN": 31}, "Huang_Rhys_factor": {"HSE06": 26.0, "DD-r²SCAN": 25.0, "HISS": 25.0, "r²SCAN": 19.0}}, {"charge": 1, "net_spin_μB": 0, "structure_in_HSE06": "One Cu lies 0.35 Å from a 4-fold site of Zn, with 3 O at 1.97 to 2.00 Å. A 4-fold site of O is empty, 2.32 Å from the Cu.", "relaxation_energy_eV": {"HSE06": 0.8, "DD-r²SCAN": 0.84, "HISS": 0.93, "r²SCAN": 0.55}, "phonon_energy_meV": {"HSE06": 27, "DD-r²SCAN": 30, "HISS": 32, "r²SCAN": 22}, "Huang_Rhys_factor": {"HSE06": 25.0, "DD-r²SCAN": 24.0, "HISS": 25.0, "r²SCAN": 19.0}}], "electron_capture": {"reaction": "Cu_Zn–v_O(+2) + e⁻ → Cu_Zn–v_O(+1)", "centre": "attractive", "energy_released_eV": {"HSE06": 0.92, "DD-r²SCAN": 1.14, "HISS": 1.39, "r²SCAN": 0.61}, "barrier_on_the_curves_eV": {"HSE06": 0.01, "DD-r²SCAN": 0.03, "HISS": 0.07, "r²SCAN": 0.0}, "Marcus's_barrier_eV": {"HSE06": 0.0, "DD-r²SCAN": 0.02, "HISS": 0.05, "r²SCAN": 0.0}, "emitted_light_eV": {"HSE06": 0.12, "DD-r²SCAN": 0.3, "HISS": 0.47, "r²SCAN": 0.06}, "absorbed_light_that_frees_the_carrier_eV": {"HSE06": 1.8, "DD-r²SCAN": 2.05, "HISS": 2.37}, "direct_multiphonon_cross_section_at_300_K_cm²": {"HSE06": 1.7e-13, "DD-r²SCAN": 7.2e-14, "HISS": 2.6e-14}, "its_range_among_the_hybrids_in_decades": 0.8, "in_HSE06": {"coupling_eV_per_u½Å": 0.033, "coupling_taken_at": "Cu_Zn–v_O(+1)", "Sommerfeld_factor_at_300_K": 18.0, "coefficient_at_300_K_cm³_per_s": 4e-06, "cross_section_cm²": {"150 K": 3.5e-13, "450 K": 1e-13}, "its_activation_energy_near_300_K_eV": -0.03}}, "hole_capture": {"reaction": "Cu_Zn–v_O(+1) + h⁺ → Cu_Zn–v_O(+2)", "centre": "repulsive", "energy_released_eV": {"HSE06": 1.63, "DD-r²SCAN": 2.21, "HISS": 2.07, "r²SCAN": 0.65}, "barrier_rests_on_an_extended_curve_in": "HSE06, DD-r²SCAN and HISS", "barrier_on_the_curves_eV": {"r²SCAN": 0.0}, "Marcus's_barrier_eV": {"HSE06": 0.18, "DD-r²SCAN": 0.51, "HISS": 0.33, "r²SCAN": 0.0}, "emitted_light_eV": {"HSE06": 0.74, "DD-r²SCAN": 1.3, "HISS": 1.09}, "its_width_at_0_K_eV": {"HSE06": 0.43, "DD-r²SCAN": 0.45, "HISS": 0.47}, "absorbed_light_that_frees_the_carrier_eV": {"HSE06": 2.43, "DD-r²SCAN": 3.05, "HISS": 2.99, "r²SCAN": 1.2}, "direct_multiphonon_cross_section_at_300_K_cm²": {"HSE06": 1.8e-20, "DD-r²SCAN": 1.3e-23, "HISS": 4.8e-22}, "its_range_among_the_hybrids_in_decades": 3.1, "in_HSE06": {"coupling_eV_per_u½Å": 0.0055, "coupling_taken_at": "Cu_Zn–v_O(+2)", "Sommerfeld_factor_at_300_K": 0.0015, "coefficient_at_300_K_cm³_per_s": 1.6e-13, "cross_section_cm²": {"150 K": 6.4e-22, "450 K": 1.2e-19}, "its_activation_energy_near_300_K_eV": 0.12}}, "agreement_between_methods": {"the_level_lies": {"in the gap's upper half": "HSE06, DD-r²SCAN, HISS and r²SCAN"}, "the_lower_barrier_on_the_curves_is": {"the electron's": "HSE06, DD-r²SCAN and HISS", "neither, within 0.05 eV or both too high": "r²SCAN"}, "the_electron's_capture_is": {"inverted": "HSE06, DD-r²SCAN, HISS and r²SCAN"}, "the_hole's_capture_is": {"inverted": "HSE06, DD-r²SCAN and HISS", "not inverted": "r²SCAN"}, "range_of_λ_among_the_hybrids_as_percent_of_its_mean": 13}, "atoms_in_HSE06": {"orbital_that_takes_the_carrier": "By Löwdin's projections at x = 0.5 and one k-point, which can make like atoms differ, it has 71% on Cu1 (mostly d), 11% on O3 (mostly p), 6% on O1 (mostly p) and 6% on O2 (mostly p), and 1% on the half of the atoms that is furthest from the defect.", "bonds_and_near_distances_that_change_most_Å_from_+2_to_+1": ["Zn2–Cu1 4.026 → 3.830", "Zn1–Cu1 4.034 → 3.842", "O2–Cu1 1.852 → 1.975", "O1–Cu1 1.851 → 1.974", "O3–Cu1 1.887 → 1.995", "Zn3–Cu1 3.947 → 3.873", "Zn5–O1 2.010 → 1.936", "Zn6–O2 2.009 → 1.936", "Zn7–O3 1.988 → 1.920"], "shortest_distances_between_a_vacancy's_neighbours_Å": ["Zn–Cu 3.95 → 3.87 (3.21 in the perfect crystal)", "Zn–Cu 4.03 → 3.83 (3.24 in the perfect crystal)", "Zn–Cu 4.03 → 3.84 (3.24 in the perfect crystal)", "Zn–Zn 4.00 → 3.93 (3.24 in the perfect crystal)", "Zn–Zn 3.99 → 3.94 (3.21 in the perfect crystal)", "Zn–Zn 4.00 → 3.95 (3.21 in the perfect crystal)"], "columns": "atom | place at x = 0, in Å from the defect's middle | move to x = 1, in Å | moments at x = 0 and 1, in μB | Bader charges likewise", "nearest_atoms": ["Cu1 | -1.02 0.59 0.33 | 0.14 -0.08 0.09 | 0.73 0.00 | 1.15 0.62", "O1 | -0.56 2.27 -0.30 | -0.01 0.03 -0.07 | 0.07 0.00 | -1.27 -1.28", "O2 | -2.24 -0.65 -0.30 | -0.03 -0.01 -0.07 | 0.07 0.00 | -1.27 -1.28", "O3 | -0.62 0.36 2.16 | 0.04 -0.03 0.22 | 0.10 0.00 | -1.25 -1.29", "Zn1 | 1.01 -2.89 0.43 | -0.02 0.05 0.01 | 0.00 0.00 | 1.26 1.25", "Zn2 | 3.01 0.57 0.43 | -0.06 -0.01 0.00 | 0.00 0.00 | 1.26 1.25", "Zn3 | 1.02 -0.59 -2.84 | -0.03 0.02 0.04 | 0.00 0.00 | 1.27 1.26", "Zn4 | -3.90 0.33 0.30 | 0.09 0.00 -0.01 | 0.00 0.00 | 1.30 1.30", "Zn5 | -0.58 2.25 -2.31 | -0.01 -0.02 0.00 | 0.01 0.00 | 1.32 1.31", "Zn6 | -2.24 -0.62 -2.31 | 0.01 0.02 0.00 | 0.01 0.00 | 1.32 1.31", "Zn7 | 0.99 -0.57 2.86 | 0.02 -0.02 0.06 | 0.01 0.00 | 1.32 1.31"]}, "curves_in_HSE06": {"columns": "x | Q in u½Å | the cell's energy in eV above its own minimum, of Cu_Zn–v_O(+2) | of Cu_Zn–v_O(+1). Brackets mark a point that the curve leaves out, as one charge's electrons are changing their state there or before it, and a dash one that wasn't obtained.", "points": ["-1.90 | -5.00 | 2.590 | (4.186)", "-1.39 | -3.66 | 1.396 | (2.976)", "-0.91 | -2.40 | 0.602 | 1.996", "-0.45 | -1.18 | 0.144 | 1.198", "0.00 | 0.00 | 0.000 | 0.594", "0.25 | 0.66 | 0.044 | 0.338", "0.50 | 1.31 | 0.173 | 0.151", "0.75 | 1.97 | 0.384 | 0.038", "1.00 | 2.62 | 0.673 | 0.000", "1.48 | 3.89 | (1.356) | 0.138", "2.00 | 5.26 | – | 0.591", "2.56 | 6.72 | – | 1.385", "3.17 | 8.32 | – | 2.581"]}, "host_crystal": {"primitive_cell_Å": ["3.2354 0.0000 0.0000", "-1.6177 2.8020 0.0000", "0.0000 0.0000 5.2115"], "supercell_matrix": [[2, 4, -1], [1, -3, -1], [-4, -3, -1]], "nearest_image_Å": 12.4, "means_over_directions_in_r²SCAN": {"optical_permittivity": 4.36, "static_permittivity": 9.08, "mean_longitudinal_optical_phonon_meV": 70}, "masses_of_one_band_and_valley_in_HSE06": {"electron": {"density_of_states": 0.25, "harmonic_mean": 0.25}, "hole": {"density_of_states": 1.7, "harmonic_mean": 0.7}}}, "notes_on_the_results": {"notes_with_values_in_HSE06_unless_they_name_another_method": ["In r²SCAN an atom ended over 0.25 Å from its start, so the values are for another structure than HSE06's."]}, "run_times": ["HSE06 relaxation and search for lower electronic states in our DFT code, 3 runs (139 atoms): 22 to 30 s each on one H100.", "HSE06 in our DFT code: both charges' relaxations, the points of both curves, and the searches for lower electronic states (139 atoms): 211 s on one H100.", "HSE06 relaxation of the perfect supercell, and band edges in the primitive cell, in our DFT code (140 atoms): 13 s on one H200.", "HSE06 electron–phonon couplings with the band edges in our DFT code (139 atoms): 124 s on one H100.", "DD-r²SCAN in our DFT code: both charges' relaxations, the points of both curves, and the searches for lower electronic states (139 atoms): 238 s on one H100.", "DD-r²SCAN relaxation of the perfect supercell, and band edges in the primitive cell, in our DFT code (140 atoms): 17 s on one H200.", "HISS in our DFT code: both charges' relaxations, the points of both curves, and the searches for lower electronic states (139 atoms): 229 s on one H100.", "HISS relaxation of the perfect supercell, and band edges in the primitive cell, in our DFT code (140 atoms): 26 s on one H200.", "r²SCAN in our DFT code: both charges' relaxations, the points of both curves, and the searches for lower electronic states (139 atoms): 906 s on 32 vCPUs (AMD EPYC 9755).", "r²SCAN relaxation of the perfect supercell, and band edges in the primitive cell, in our DFT code (140 atoms): 12 s on 32 vCPUs (AMD EPYC)."]}